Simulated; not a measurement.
{"formula": "Mg2CdO3", "space_group": "P-3m1", "property": "point defect", "of": {"defect": "O vacancy", "site": ["O", "2d", "1/3", "2/3", 0.8055]}, "method": {"name": "HSE06 supercell at one k-point, with the atoms held where r²SCAN left them after a search in PBEsol, and corrected for its size", "program": "VASP 6.6.1, with our DFT code for the band gap and the permittivities, and pydefect 0.10.1 for the correction", "known_error": "Seven anion vacancies' levels were 0.5 eV from measured ones on average."}, "notes": ["The remaining notes are on the crystal's structure and ground state.", "The gap in r²SCAN is typically 20 to 30% too narrow, by our tests."], "caution": "Some of these results are doubtful; see the notes after them.", "structure": {"cell": {"a": 3.08, "c": 7.702}, "sites": [["Mg", "2d", "1/3", "2/3", 0.344], ["Cd", "1a", 0, 0, 0], ["O", "1b", 0, 0, 0.5], ["O", "2d", "1/3", "2/3", 0.8055]], "relaxed_in": "r²SCAN", "starting_structure": "a calculated one from the Open Quantum Materials Database"}, "values": {"host_band_gap_eV": 3.65, "stable_charges": [2, 1, 0], "further_charges_may_be_stable": true, "transition_levels": [{"charges": "+2/+1", "above_valence_band_eV": 2.0, "below_conduction_band_eV": 1.64}, {"charges": "+1/0", "above_valence_band_eV": 2.28, "below_conduction_band_eV": 1.36}]}, "ground_state": {"method": "r²SCAN", "program": "our DFT code", "energy_above_hull_meV_per_atom": 53, "magnetic_order": "none"}, "notes_on_the_results": {"notes": ["Charges from +2 to 0 were calculated, in a supercell of 72 atoms whose images lie 9.9 Å apart. There, at one mean-value k-point, away from Γ, VASP relaxed seven defect structures with PBEsol, and then, with r²SCAN, the best at each charge that the defect held. A relaxation stops, often at its first step in the second functional, once it is predicted to gain under 4 meV more in the first or 8 meV in the second, and that gain is counted. One that runs out of steps may have up to 50 meV left. The size correction (after Kumagai and Oba) uses a static permittivity of 12.3 to 13.3 by axis. Of two sites it is on the one that is lowest at a charge of +2, by 0.66 eV in PBEsol. Its other charges were started only there, and on another site its levels may differ.", "VASP then ran HSE06 on three of the defect's structures and on the perfect cell, with the atoms held. Those are the states that were stable in r²SCAN or might become so, and the hybrid hasn't tested any other charge. The valence-band top is the perfect cell's highest level, moved by r²SCAN's step from its k-point to the true top, and the gap of 3.6 eV is HSE06's by our DFT code.", "As the Fermi level rises through the gap, the defect's charge goes from +2 to +1, then 0. (+2/+1) lies 2.00 eV above the valence-band top and 1.64 eV below the conduction-band bottom. (+1/0) lies 2.28 eV above the valence-band top and 1.36 eV below the conduction-band bottom. No negative state was found to be stable in the gap.", "Counting from the valence-band top, the study from r²SCAN's energies, in the same gap, has (+2/+1) at 2.08 eV; (+1/0) at 2.39 eV.", "At a charge of +2, its 3 nearest Mg (at first 2.12 Å away) move about 0.2 Å outwards, and its 3 nearest Cd (at first 2.32 Å away) move about 0.05 Å outwards. At a charge of +1, with one unpaired electron, its 3 nearest Mg (at first 2.12 Å away) move about 0.15 Å outwards, and its 3 nearest Cd (at first 2.32 Å away) move about 0.05 Å inwards. At a charge of 0, its 3 nearest Mg (at first 2.12 Å away) move about 0.15 Å outwards, and its 3 nearest Cd (at first 2.32 Å away) move about 0.15 Å inwards.", "No run was made at a negative charge, since the search stops where PBEsol shows no level of the defect's own for more electrons, so such a state isn't ruled out.", "HSE06 often makes so wide a gap too narrow, by a few tenths of an eV or, in the widest, by over 2 eV, so levels may lie further from one edge or both than is given, and one just inside the true gap may be missed."]}, "run_times": {"this_property": ["Our DFT code, r²SCAN single point (6 atoms, 144 k-points): 4 s on 4 vCPUs (Intel Xeon 6975P-C).", "Our DFT code, HSE06 single point with band energies (6 atoms, 144 k-points, bands at 3 k-points): 22 s on 16 vCPUs (Intel Xeon).", "Our DFT code, r²SCAN single point with band energies (6 atoms, 400 k-points, bands at 4 k-points): 8 s on 4 vCPUs (Intel Xeon).", "Our DFT code, r²SCAN DFPT Γ-point phonons, permittivity and Born charges with their ground state (6 atoms, 243 k-points, further k-points of its own for the field's response): 14 s on 16 vCPUs (AMD EPYC).", "pydefect, finite-size charge corrections, 9 runs: 2 to 4 s each on 4 vCPUs (AMD EPYC), summing to 25 s.", "Its runs, timed or not, include those on the perfect crystal, and the semilocal search for the defect's structures."]}}